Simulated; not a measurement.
{"formula": "BaCuPuS3", "space_group": "Cmcm", "property": "refractive index and optical absorption", "method": {"name": "r²SCAN by independent particles, moved to HSE06's gap, without excitons, local fields, phonons or spin–orbit coupling", "program": "dft", "known_error": "We have no test on magnets, and in our tests on 54 other crystals with direct gaps over 1.2 eV, it missed the refractive index measured below the gap by 3% on average."}, "notes": ["Spin–orbit coupling, which is left out, splits a partly filled f shell, and may change the gap and this spectrum markedly.", "The onsets share the error of HSE06's gap. We have no test on such magnets, and in our tests on four magnetic dioxides of actinides HSE06 missed the measured gap by 0.3 eV on average.", "Coordinates of k are in the reciprocal axes of the conventional cell.", "The remaining notes are on the crystal's structure and ground state.", "A partly filled 5f shell has several states in r²SCAN, and a calculation can end in one that is up to 0.1 eV per atom above the lowest, with another gap and another ranking of the magnetic orders.", "r²SCAN puts the filled 5f levels of plutonium too high and the empty ones too low, so the real gap may be much wider than r²SCAN's.", "With spin–orbit coupling a gap in r²SCAN is usually too narrow, so it needn't be nearer the real one than the gap without.", "r²SCAN can choose the wrong magnetic order, or give one to a crystal that really has none."], "caution": "Some of these results are doubtful; see the notes after them.", "structure": {"cell": {"a": 4.07, "b": 13.524, "c": 10.469}, "sites": [["Ba", "4c", 0, 0.2556, 0.25], ["Cu", "4c", 0, 0.5323, 0.25], ["Pu", "4a", 0, 0, 0], ["S", "4c", 0, 0.9335, 0.25], ["S", "8f", 0, 0.3679, 0.5696]], "relaxed_in": "r²SCAN", "starting_structure": "a calculated one from the Alexandria database"}, "values": {"refractive_index_at_long_wavelengths": 2.59, "electronic_permittivity": 6.68, "refractive_index_at_589_nm": 2.49, "refractive_index_at_589_nm_by_polarisation": {"along a": 2.15, "along b": 2.52, "along c": 2.82}, "birefringence_at_long_wavelengths": 0.217, "birefringence_at_589_nm": 0.676, "abbe_number": null, "onset_of_direct_absorption_at_1_per_μm_eV": 1.52, "onset_above_band_gap_eV": 0.38, "onset_of_direct_absorption_at_10_per_μm_eV": 1.91, "direct_absorption_at_589_nm_per_μm": 8.3, "efficiency_of_an_ideal_solar_cell_0.5_μm_thick_by_direct_absorption_percent": 23.0}, "ground_state": {"method": "r²SCAN", "program": "dft", "energy_above_hull_meV_per_atom": 0, "magnetic_order": "ferromagnetic", "kind_of_order_is_decided_in_this_method": false}, "notes_on_the_results": {"notes": ["Every transition is moved up by 0.76 eV, which makes the least direct gap 1.28 eV, as in HSE06. The band gap in HSE06 is 1.15 eV, and without phonons nothing is absorbed between the two.", "The transition across r²SCAN's least direct gap, at the zone-boundary point k = (0, 1, 0), is weak: its Kane energy 2|p|²/m is 0.11 eV, as a mean over polarisations (0.00 along a, 0.00 along b and 0.32 along c). The first transition at that point whose mean Kane energy is 1 eV or more lies 2.16 eV higher.", "The polarisations' onsets lie close together: their spread, from where one reaches 1 per μm to where all do, is 0.04 eV.", "Up to 8 eV, the mean ε₂, smoothed by 0.1 eV, has peaks of 2.8 at 1.9 eV and 7.3 at 5.2 eV.", "Light of 589 nm lies above the direct gap, so the index there is the real part of a complex one, which we haven't tested and which can change fast with the wavelength. The mean index doesn't rise from 656 nm to 486, where it is 2.92 and 2.51, so it has no Abbe number.", "Sunlight (AM1.5G) offers 42.7 mA/cm² above the band gap of 1.15 eV, of which a film 500 nm thick on a mirror, with no reflection at its front, absorbs 29.7 by direct transitions. With only the radiative loss of a perfect absorber with that gap, a film's efficiency would be 23.0%. That is as uncertain as the absorption near the edge.", "The shift exceeds the gap that it corrects, so the strength of the absorption near the edge is uncertain. Where that absorption is strong, the index is uncertain too, even at long wavelengths. In a magnet one shift for all transitions is crude, and those within an ion's own shell, which colour many such crystals, are missing. With Pu, spin–orbit coupling could lower the edge by anything from almost nothing to about 1.2 eV, and no value from this spectrum is corrected for that. If p, d or f levels of Pu form a band edge, spin–orbit coupling mixes them, which can brighten a weak or forbidden transition, though not one that parity forbids. r²SCAN misplaces the f levels of Pu, so the transitions from or to them are unreliable.", "The remaining notes are on the crystal's structure and ground state.", "The ground state's moments on plutonium are the spins alone, without the orbital moments that spin–orbit coupling brings. The real moments on plutonium, and their order, may be quite different, or they may vanish.", "The magnetic order is undecided, since the lowest states are too close to rank with confidence.", "The gap depends on the order: in r²SCAN and on the same k-points, another state, with opposed spins and no net moment, has a gap that is 0.06 eV wider."]}, "run_times": {"this_property": ["HSE06 single point with band energies, 2 runs (12 atoms, 24 k-points, bands at 4 k-points, spin-polarised): 4.7 to 7.2 min each on 16 vCPUs (Intel Xeon).", "PBEsol+U single point, 2 runs (12 atoms, 12 k-points, spin-polarised): 14 to 43 s each on 4 vCPUs (Intel Xeon).", "PBEsol+U search for the lowest filling of the orbitals (12 atoms, 12 k-points, spin-polarised, light settings): 77 s on 4 vCPUs (Intel Xeon).", "r²SCAN single point with independent-particle optics, 2 runs (12 atoms, 144 k-points, spin-polarised): 63 s (1 k-point for the optics, 53 empty bands) and 7.1 min (88 empty bands, k·p interpolation between the k-points) on 16 vCPUs (Intel Xeon).", "Together these used 5.5 vCPU-hours."]}}